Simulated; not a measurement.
{"material": "amorphous SiO₂/largely crystalline HfO₂ with an oxide layer of 50% C and 50% Ca", "family": "dipole layers between amorphous silica and largely crystalline hafnia", "design": {"dopant": "C", "codopant": "Ca", "share": 50}, "added_cations_1e14_per_cm2": {"C": 3.63, "Ca": 3.63}, "method": "Learned potentials made this structure. NEP89 quenched the two films, and PET-MAD relaxed them, and then, with every mass set to 25 u, melted the middle of the stack at 5000 K, held it at 3200 K for 4.5 ps, cooled it to 1400 K in 9 ps and then to 100 K, and relaxed it. r²SCAN at 500 eV (PAW, Γ point, dipole correction) then relaxed it for up to 12 steps, towards 0.12 eV/Å. Atoms tagged 0 stayed where the potentials put them, and those tagged 2 moved as one body. The undoped stacks' and crystalline oxides' values were calculated beforehand in the DFT code, with the same PAW files. A threshold shift is the vacuum step of a blank, which is the same stack with a layer of HfO₂, less this stack's. In trials with C alone, no chain of bonds joined the silica to the hafnia in 12 of 16 cells. The shift of such a cell is that of two separate faces with the oxide between them, and not of a bonded gate stack. About half of the carbon was free CO₂.", "check_against_measurements": "This method missed its check: for six elements, differences between mean shifts were 0.32 V off, where 0.25 was allowed and predicting no change gives 0.44. That supports a large change's direction, and not its size. The other quantities are unchecked. No measured shift was compared for C. No measured shift was compared for Ca.", "limits": "There is no silicon channel, gate metal or fixed charge, and the layer was put at the interface by hand. The potentials have no explicit long-range electrostatics. PET-MAD's energies favour large dipoles more than r²SCAN's do, so it probably exaggerates differences between layers. The slab's free faces can set its gap. The melt's height is fixed by an assumed volume for each oxide, which the added thickness mostly repeats.", "note": "This is one small glass. Its step scatters from glass to glass by 0.6 to 1.2 V, depending on the layer, so only the mean of many is a prediction. A state's shares are as the DFT code divides it among the atoms, and another division would give other shares.", "zero_of_the_shifts": "The blank only adds HfO₂ to HfO₂, which should shift nothing, yet its vacuum step lies 0.26 ± 0.05 V from that of the stack with no layer, for an unknown cause. So the zero of these shifts is unsure by about that much, and those from the blank were mostly more negative than the measured ones.", "threshold_shift_of_all_cells_V": {"mean": -0.777, "standard_error": 0.092, "cells": 124, "mean_from_the_stack_with_no_layer": -0.517}, "r2SCAN": {"vacuum_step_hafnia_less_silica_eV": -1.067, "slab_gap_eV": 3.13, "highest_filled_state_shares": {"O": 0.95, "Si": 0.02, "Hf": 0.01, "Ca": 0.02, "C": 0.0}, "lowest_empty_state_shares": {"O": 0.4, "Si": 0.0, "Hf": 0.6, "Ca": 0.0, "C": 0.0}, "threshold_shift_V": -0.623, "largest_force_left_eV_per_angstrom": 1.19, "dopants": {"C": {"effective_coordination_number": 2.73, "oxygen_bond_angstrom": 1.256, "share_of_its_oxygens_on_Si": 0.09, "share_of_its_oxygens_on_Hf": 0.45}, "Ca": {"effective_coordination_number": 4.77, "oxygen_bond_angstrom": 2.354, "share_of_its_oxygens_on_Si": 0.33, "share_of_its_oxygens_on_Hf": 0.47}}, "Si_O_Si_bridges": 44, "oxygens_on_one_Si": 8, "O_O_bonds": 0}, "structure_from_the_learned_potentials": {"cell_angstrom": [10.5, 10.5, 29.0], "elements": "O O O O O O O O O Si O O Si Si O Si Si Si O O O O O O O Si O O O O O Si O O O O O O O O O O Si Si Si O Si O O O Si O O O Si Si O O Si Si Si O Si O Si Si O O Si O Si Si O Hf O O O O O O O Hf Hf O O O Hf Hf O Hf O O O Hf Hf O Hf O O O Hf O O O O O O Hf O O O O Hf O O Hf O Hf Hf O O O O Hf O Hf O O O O O Hf O Hf Hf O Hf Hf O Hf O Hf O O O O O Ca C O O C O C O Ca O Ca O O Ca C O O", "tags": "10010001001010111010110111011000110111100011001000000010111011111011000022212112122111212112221111111212121121222111112212211211122222122122212211111111111111111111", "positions_angstrom": [[2.357, 2.232, 10.396], [7.977, 2.748, 6.677], [0.426, 9.484, 7.259], [3.471, 6.969, 15.555], [2.584, 2.646, 5.549], [4.185, 0.449, 6.011], [9.515, 9.741, 5.073], [2.111, 6.223, 9.824], [2.039, 4.202, 7.576], [7.746, 1.691, 7.872], [10.244, 9.238, 12.188], [6.371, 1.012, 7.416], [3.144, 1.76, 9.018], [0.568, 9.525, 5.633], [5.179, 4.052, 13.019], [5.064, 4.321, 8.976], [3.046, 7.174, 10.805], [9.56, 9.828, 8.047], [6.129, 10.22, 10.244], [1.297, 8.131, 5.136], [8.45, 6.033, 10.028], [3.855, 0.398, 9.471], [8.597, 4.931, 5.436], [6.488, 6.129, 11.804], [7.442, 2.029, 9.413], [2.45, 1.467, 11.912], [0.085, 3.268, 6.048], [8.937, 3.417, 14.002], [5.007, 4.247, 10.576], [8.351, 9.051, 7.292], [9.152, 0.88, 7.877], [5.559, 10.349, 6.669], [2.103, 10.421, 11.468], [3.955, 6.289, 11.882], [2.138, 6.81, 7.311], [2.035, 7.908, 11.829], [9.739, 9.294, 9.553], [6.484, 2.069, 11.688], [0.402, 4.51, 14.555], [9.245, 4.48, 8.019], [2.243, 1.184, 7.702], [7.773, 6.522, 7.387], [8.038, 6.611, 11.519], [3.538, 8.127, 16.698], [9.147, 3.828, 6.511], [1.614, 5.299, 5.253], [5.36, 2.438, 12.766], [8.038, 7.598, 5.05], [1.598, 0.23, 5.3], [6.657, 4.666, 8.646], [1.607, 3.85, 6.057], [4.051, 5.562, 8.569], [10.165, 6.702, 6.416], [6.602, 9.758, 5.529], [7.063, 1.016, 10.638], [1.216, 6.734, 5.976], [1.866, 0.728, 17.374], [3.43, 9.538, 15.902], [4.811, 9.623, 9.455], [2.69, 1.112, 6.132], [5.185, 5.198, 11.846], [1.725, 9.477, 13.934], [9.1, 9.409, 11.032], [4.078, 8.297, 10.126], [1.382, 9.299, 12.379], [8.066, 5.465, 8.567], [4.295, 2.9, 8.557], [8.448, 0.372, 11.168], [8.619, 6.443, 6.014], [5.19, 9.317, 7.9], [2.451, 5.576, 8.324], [8.099, 9.102, 5.68], [5.526, 3.913, 22.133], [4.057, 7.414, 23.52], [2.761, 2.167, 23.895], [6.818, 5.893, 20.275], [5.203, 9.164, 23.946], [9.224, 5.269, 19.617], [8.129, 0.553, 17.971], [8.056, 3.915, 21.943], [1.626, 1.702, 13.259], [6.643, 5.664, 22.424], [1.392, 2.167, 22.42], [5.005, 8.06, 17.509], [1.416, 5.656, 20.227], [5.661, 0.144, 17.995], [1.393, 9.166, 22.418], [6.464, 2.025, 17.559], [10.454, 2.164, 23.947], [1.924, 0.564, 19.318], [8.184, 3.09, 17.651], [2.762, 9.168, 23.893], [2.76, 5.67, 23.894], [4.056, 0.414, 23.523], [0.285, 3.916, 19.73], [6.751, 1.706, 20.199], [8.686, 0.416, 19.916], [8.863, 8.654, 16.469], [4.049, 6.194, 19.609], [10.355, 7.174, 15.826], [8.644, 7.281, 19.729], [2.806, 7.416, 21.936], [4.082, 8.922, 19.86], [5.201, 5.663, 23.946], [2.37, 7.682, 17.776], [8.011, 5.666, 23.899], [9.92, 7.353, 17.998], [5.149, 0.192, 19.906], [0.276, 3.916, 22.134], [3.772, 1.506, 19.504], [0.277, 7.416, 22.133], [10.455, 9.165, 23.946], [9.307, 7.415, 23.526], [10.439, 0.657, 18.974], [1.481, 2.354, 20.314], [7.67, 3.894, 19.657], [7.284, 7.676, 18.335], [9.921, 1.784, 17.377], [4.055, 3.913, 23.524], [8.057, 0.415, 21.941], [1.554, 9.221, 20.259], [8.013, 2.167, 23.9], [8.058, 7.414, 21.941], [1.876, 0.601, 15.246], [9.276, 9.058, 20.164], [6.644, 2.166, 22.426], [3.066, 3.883, 16.564], [6.601, 9.184, 20.353], [5.909, 3.617, 18.785], [2.806, 0.416, 21.937], [5.528, 0.416, 22.133], [9.309, 0.414, 23.524], [0.278, 0.415, 22.129], [1.392, 5.667, 22.42], [5.537, 7.482, 19.461], [5.203, 2.164, 23.95], [6.644, 9.165, 22.423], [6.806, 9.161, 16.878], [5.53, 7.414, 22.132], [9.306, 3.915, 23.527], [8.012, 9.168, 23.898], [2.44, 7.449, 19.766], [2.804, 3.916, 21.939], [10.454, 5.666, 23.948], [4.996, 2.802, 16.465], [8.898, 6.39, 12.817], [0.45, 3.49, 17.844], [3.891, 3.848, 19.765], [6.704, 0.808, 14.472], [6.426, 8.413, 15.156], [3.294, 2.043, 15.321], [3.755, 2.926, 16.132], [9.234, 2.591, 20.032], [9.728, 7.714, 16.783], [5.985, 1.891, 14.195], [1.716, 5.698, 16.243], [10.483, 1.163, 15.625], [8.624, 8.225, 14.104], [4.037, 1.643, 12.34], [7.988, 8.271, 11.332], [4.389, 8.292, 14.054], [9.92, 3.969, 14.255], [7.094, 0.009, 13.63], [6.939, 0.686, 15.756]]}, "structure_after_r2SCAN": {"cell_angstrom": [10.5, 10.5, 29.0], "elements": "O O O O O O O O O Si O O Si Si O Si Si Si O O O O O O O Si O O O O O Si O O O O O O O O O O Si Si Si O Si O O O Si O O O Si Si O O Si Si Si O Si O Si Si O O Si O Si Si O Hf O O O O O O O Hf Hf O O O Hf Hf O Hf O O O Hf Hf O Hf O O O Hf O O O O O O Hf O O O O Hf O O Hf O Hf Hf O O O O Hf O Hf O O O O O Hf O Hf Hf O Hf Hf O Hf O Hf O O O O O Ca C O O C O C O Ca O Ca O O Ca C O O", "tags": "10010001001010111010110111011000110111100011001000000010111011111011000022212112122111212112221111111212121121222111112212211211122222122122212211111111111111111111", "positions_angstrom": [[2.278, 2.282, 10.266], [7.977, 2.748, 6.677], [0.426, 9.484, 7.259], [3.898, 6.782, 15.017], [2.584, 2.646, 5.549], [4.185, 0.449, 6.011], [9.515, 9.741, 5.073], [2.084, 6.22, 9.808], [2.039, 4.202, 7.576], [7.746, 1.691, 7.872], [10.232, 9.196, 12.146], [6.371, 1.012, 7.416], [3.152, 1.792, 8.965], [0.568, 9.525, 5.633], [5.085, 4.101, 12.977], [5.073, 4.333, 8.956], [3.014, 7.206, 10.771], [9.56, 9.828, 8.047], [6.114, 10.222, 10.245], [1.297, 8.131, 5.136], [8.426, 6.028, 10.016], [3.872, 0.45, 9.449], [8.597, 4.931, 5.436], [6.514, 6.143, 11.906], [7.45, 1.998, 9.423], [2.414, 1.513, 11.749], [0.085, 3.268, 6.048], [9.572, 3.345, 12.946], [5.053, 4.271, 10.556], [8.351, 9.051, 7.292], [9.152, 0.88, 7.877], [5.559, 10.349, 6.669], [2.047, 10.454, 11.399], [3.97, 6.331, 11.777], [2.138, 6.81, 7.311], [1.978, 7.925, 11.772], [9.68, 9.312, 9.56], [6.483, 2.112, 11.691], [0.704, 4.665, 13.961], [9.245, 4.48, 8.019], [2.243, 1.184, 7.702], [7.773, 6.522, 7.387], [8.073, 6.572, 11.519], [3.928, 7.973, 16.123], [9.147, 3.828, 6.511], [1.614, 5.299, 5.253], [5.263, 2.509, 12.657], [8.038, 7.598, 5.05], [1.598, 0.23, 5.3], [6.657, 4.666, 8.646], [1.607, 3.85, 6.057], [4.051, 5.562, 8.569], [10.165, 6.702, 6.416], [6.602, 9.758, 5.529], [7.04, 1.018, 10.666], [1.216, 6.734, 5.976], [2.139, 0.396, 16.918], [4.045, 9.349, 15.299], [4.796, 9.651, 9.446], [2.69, 1.112, 6.132], [5.174, 5.243, 11.818], [1.547, 9.563, 13.888], [9.049, 9.385, 11.049], [4.032, 8.344, 10.096], [1.368, 9.321, 12.334], [8.066, 5.465, 8.567], [4.312, 2.918, 8.528], [8.379, 0.332, 11.267], [8.619, 6.443, 6.014], [5.19, 9.317, 7.9], [2.451, 5.576, 8.324], [8.099, 9.102, 5.68], [5.593, 3.759, 21.688], [4.123, 7.26, 23.076], [2.828, 2.013, 23.45], [6.889, 5.722, 19.859], [5.27, 9.009, 23.501], [9.287, 5.104, 19.247], [8.116, 0.383, 17.537], [8.123, 3.761, 21.498], [1.612, 1.838, 13.079], [6.71, 5.509, 21.979], [1.459, 2.012, 21.976], [5.34, 7.841, 17.061], [1.512, 5.507, 19.785], [5.736, -0.125, 17.706], [1.46, 9.011, 21.973], [6.305, 1.835, 17.347], [10.521, 2.009, 23.502], [1.953, 0.4, 18.849], [8.026, 2.97, 17.216], [2.828, 9.014, 23.448], [2.827, 5.515, 23.449], [4.123, 0.259, 23.078], [0.371, 3.81, 19.283], [6.797, 1.551, 19.696], [8.768, 0.278, 19.48], [9.356, 8.596, 16.426], [4.14, 6.065, 19.189], [10.78, 7.039, 15.768], [8.843, 7.145, 19.446], [2.873, 7.261, 21.491], [4.175, 8.682, 19.421], [5.268, 5.509, 23.501], [2.72, 7.583, 17.211], [8.078, 5.512, 23.455], [10.366, 7.244, 17.936], [5.126, -0.052, 19.548], [0.343, 3.762, 21.689], [3.824, 1.312, 19.098], [0.344, 7.262, 21.688], [10.522, 9.011, 23.501], [9.374, 7.261, 23.081], [10.491, 0.539, 18.411], [1.511, 2.203, 19.86], [7.69, 3.776, 19.211], [7.572, 7.512, 18.016], [9.75, 1.813, 17.016], [4.122, 3.758, 23.079], [8.123, 0.261, 21.496], [1.656, 9.073, 19.791], [8.079, 2.013, 23.456], [8.125, 7.26, 21.497], [1.812, 0.784, 14.952], [9.397, 8.973, 19.841], [6.71, 2.011, 21.981], [3.273, 3.952, 17.113], [6.679, 9.009, 19.933], [5.887, 3.525, 18.413], [2.873, 0.261, 21.492], [5.595, 0.261, 21.689], [9.376, 0.26, 23.08], [0.344, 0.261, 21.685], [1.458, 5.512, 21.975], [5.672, 7.286, 19.015], [5.27, 2.01, 23.506], [6.711, 9.01, 21.978], [7.161, 9.039, 16.651], [5.597, 7.26, 21.688], [9.373, 3.76, 23.082], [8.079, 9.013, 23.454], [2.527, 7.301, 19.205], [2.87, 3.761, 21.494], [10.52, 5.511, 23.503], [4.548, 2.265, 16.443], [9.075, 6.262, 12.676], [0.408, 3.411, 17.396], [3.878, 3.744, 19.336], [6.191, 0.729, 14.292], [7.157, 8.203, 14.931], [2.708, 2.738, 15.316], [3.516, 2.985, 16.294], [9.277, 2.441, 19.48], [10.171, 7.629, 16.721], [5.748, 1.973, 14.149], [2.156, 5.556, 15.749], [10.466, 1.265, 15.308], [9.281, 7.92, 14.11], [3.987, 1.72, 12.128], [7.96, 8.223, 11.341], [5.307, 8.217, 13.692], [10.384, 4.007, 13.438], [6.124, -0.106, 13.358], [6.731, 0.536, 15.45]]}, "run_times": ["melt and quench of 2 cells with the learned potential PET-MAD, 64 runs (164 atoms): 2,156 to 4,932 s each on 4 vCPUs (AMD EPYC, Intel Xeon).", "r²SCAN relaxation, 125 runs (164 atoms): 141 to 1,114 s each on 16 vCPUs (AMD EPYC, Intel Xeon).", "HSE06 single point, 4 runs (164 atoms): 451 to 696 s each on 16 vCPUs (AMD EPYC)."]}